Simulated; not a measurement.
{"formula": "K2MgOs3O12", "space_group": "R-3m", "property": "relaxed structure and formation energy", "method": {"name": "r²SCAN", "program": "dft", "known_error": "On oxides and halides in our tests, it missed measured formation enthalpies by 0.07 eV per atom and volumes by 1% on average. Its competing phases and elements may have used any of our builds. Put on one zero, their energies agreed within 0.13 meV per atom in nine of ten, but about one magnetic run in fifty ended in another state."}, "notes": ["The values with spin–orbit coupling rest on a further run, with no atom moved and the spins started along c. All the others leave it out.", "The hull is built from a list of measured and predicted phases of these elements, in the same method. Most of those were relaxed by a learned potential and then loosely by DFT, which in a few left the potential's cell as it was.", "In our tests the cohesive energies of 22 transition metals missed by 0.4 eV per atom on average, and a compound carries its elements' errors in proportion.", "A label such as O1 counts that element's sites, in the structure's order.", "The formation energy is relative to bcc K, hcp Mg, hcp Os and O₂ molecules.", "Our list of phases has no other structure of this formula, so none was compared.", "Without a U, r²SCAN can turn an insulating oxide or halide with moments into a metal.", "r²SCAN can give a metal moments that are too large, or that the real one lacks, and can choose the wrong order."], "caution": "Some of these results are doubtful; see the notes after them.", "values": {"formation_energy_eV_per_atom": -1.467, "energy_above_hull_meV_per_atom": 47, "cohesive_energy_eV_per_atom": 4.9, "band_gap_eV": 0.0, "states_at_fermi_level_per_eV_per_atom": 0.12, "unenhanced_sommerfeld_coefficient_mJ_per_K2_per_mol_of_atoms": 0.28, "density_g_per_cm3": 5.41, "volume_Å3_per_atom": 14.76, "magnetic_order": "ferrimagnetic", "kind_of_order_is_decided_in_this_method": true, "net_moment_μB_per_formula_unit": 0.01, "formation_energy_with_spin_orbit_eV_per_atom": -1.473, "band_gap_with_spin_orbit_eV": 0.0, "states_at_fermi_level_with_spin_orbit_per_eV_per_atom": 0.16, "dimensions_of_bonding": 3, "is_polar": false, "nearest_neighbours_Å": {"Os–O": 1.78, "Mg–O": 2.02, "K–O": 2.92}, "neighbours": {"K": "9 O (3 at 2.92, 3 at 3.35 and 3 at 3.49 Å) [6 more O at 3.64 Å]", "Mg": "6 O at 2.02 Å [MgO₆ octahedron, angles 86 to 94°]", "Os": "6 O (2 at 1.78 and 4 at 1.93 Å) [OsO₆ octahedron, angles 86 to 94°]", "O1": "1 Os at 1.78 Å, 1 Mg at 2.02 Å and 1 K at 3.49 Å", "O2": "2 Os at 1.93 Å (138° apart) and 2 K at 2.92 and 3.35 Å"}, "shortest_distances_of_other_pairs_Å": {"Os–Os": 3.6, "Mg–Os": 3.61, "K–K": 3.67}, "lowest_mixture_of_other_formulas": [{"formula": "KOsO4", "space_group": "I4_1/a", "share_of_atoms": 0.667, "formation_energy_eV_per_atom": -1.404, "structure_is_by_analogy": true}, {"formula": "MgOs2O6", "space_group": "P4_2/mnm", "share_of_atoms": 0.167, "formation_energy_eV_per_atom": -1.58, "structure_is_by_analogy": true}, {"formula": "OsO4", "space_group": "C2/c", "share_of_atoms": 0.093, "formation_energy_eV_per_atom": -1.023, "structure_is_from": "the Materials Project"}, {"formula": "MgO", "space_group": "Fm-3m", "share_of_atoms": 0.074, "formation_energy_eV_per_atom": -2.973, "structure_is_from": "the Materials Project"}], "energy_above_that_mixture_meV_per_atom": 47}, "structure": {"cell": {"a": 7.201, "c": 17.743}, "sites": [["K", "6c", 0, 0, 0.3965], ["Mg", "3a", 0, 0, 0], ["Os", "9d", 0.5, 0, 0.5], ["O", "18h", 0.1277, 0.8723, 0.9298], ["O", "18h", 0.1307, 0.8693, 0.1874]], "relaxed_in": "r²SCAN", "before_relaxation": {"source": "a calculated one from the Alexandria database", "space_group": "R-3m", "cell": {"a": 7.288, "c": 18.026}, "sites": [["K", "6c", 0, 0, 0.3961], ["Mg", "3a", 0, 0, 0], ["Os", "9d", 0.5, 0, 0.5], ["O", "18h", 0.1264, 0.8736, 0.9294], ["O", "18h", 0.131, 0.869, 0.1881]]}}, "notes_on_the_results": {"notes": ["DFT reaches this structure both by itself and after a learned potential has taken the relaxation's first steps. No distortion of lower symmetry was looked for, except any that an order of spins or orbitals brings, so the crystal may be unstable against one.", "The states at the Fermi level are averaged over about 0.1 eV. Its bands overlap so little that this average may be what gives it most of them, so they and the Sommerfeld coefficient are only rough.", "Through its 6 O, Mg shares corners with 6 Os. Through its 6 O, Os shares corners with 2 Mg and 4 Os (Os–O–Os 138°). That count leaves out K.", "It has no gap, as the valence and conduction bands overlap, by at least 0.16 eV.", "With spin–orbit coupling it has no gap, as the valence and conduction bands, of both spins together, overlap by at least 0.10 eV. Without it there is none, as they overlap by at least 0.16 eV. The two overlaps come from different k-points, so a change in them needn't all be the coupling's."]}, "run_times": {"relaxation_and_ground_state": ["The learned potential PET-MAD, first guess at the structure, which DFT may not use (18 atoms): 22 s on 4 vCPUs (AMD EPYC).", "r²SCAN single point, 5 runs (18 atoms): from 10 s (5×5×5 k-mesh, light settings) to 24 s (50 k-points, spin-polarised) on 4 vCPUs (Intel Xeon), summing to 92 s.", "r²SCAN single point, 6 runs: from 11 s (18 atoms, 7×7×7 k-mesh) to 41 s (36 atoms, 64 k-points, spin-polarised, light settings) on 16 vCPUs (Intel Xeon), summing to 2.5 min.", "r²SCAN relaxation, 7 runs (18 atoms, spin-polarised): from 8 s (4×4×4 k-mesh, 6 steps) to 66 s (7×7×7 k-mesh, 4 steps) on 16 vCPUs, summing to 3.6 min.", "r²SCAN single point with band energies, 4 runs (18 atoms, 7×7×7 k-mesh, spin-polarised): from 15 s (bands at 16 k-points) to 70 s (bands at 239 k-points) on 16 vCPUs, summing to 2.7 min.", "r²SCAN single point with density of states (18 atoms, 4×4×4 k-mesh, 8×8×8 k-mesh for the density of states, spin-polarised): 36 s on 16 vCPUs (Intel Xeon).", "r²SCAN+SOC single point with density of states (18 atoms, 4×4×4 k-mesh, 8×8×8 k-mesh for the density of states): 2.4 min on 16 vCPUs (AMD EPYC).", "r²SCAN+SOC single point with band energies (18 atoms, 4×4×4 k-mesh, bands at 18 k-points): 46 s on 16 vCPUs (Intel Xeon).", "Together these used 3.5 vCPU-hours."]}}